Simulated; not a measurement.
{"pair": "Mn–Xe", "atomic_numbers": [25, 54], "series": ["Short-range repulsion between Mn and another atom", "Short-range repulsion between Xe and another atom"], "about": "The energy of two neutral atoms as they're pushed together, over that of the separate atoms in the same method. It sets how an ion scatters and slows in plasma etching, sputtering and implantation. Each value is that of the lowest electronic state found with the nuclei at rest. A real collision can be too fast to stay in that state, and can eject electrons, and in a solid the neighbours change the last few eV.", "method": "All-electron calculations in PySCF, spin-unrestricted, with scalar relativity (spin-free X2C), Gaussian nuclei, density fitting and no spin–orbit coupling. The basis is Dyall's uncontracted all-electron triple-zeta one, to which we added even-tempered diffuse functions, and d and f functions in its gaps. It has no counterpoise correction. Of the functionals, r²SCAN is the main one, and only ωB97M-V has a term for dispersion.", "search": "At each distance r²SCAN searched the spins and the numbers of filled σ, π, δ and φ orbitals, in the like double-zeta basis, with real orbitals and the symmetry C2v. It moved one electron at a time, tried the neighbouring distances' configurations and orbitals, and tried opposite spins on the two atoms. The other methods ranked up to twelve of its configurations within 2 eV of its lowest, in that basis. Its own lowest few and each of theirs were then run in the triple-zeta basis, where each method gives its lowest. They all start from r²SCAN's orbitals, so they can miss a state that it puts higher or lacks, as where Hartree–Fock would part the two spins further, or slide into another of the same symmetry. No solution's stability was tested, so one may be a saddle point, and too high. For each free atom, up to eight within 2 eV were run in every method. A d-block atom was also run from every high-spin filling of its s and d orbitals, and of their hybrids. Under about 100 eV, Hartree–Fock then made a like search of its own for the pair, and gives the lower of its two results. MP2 and CCSD(T) weren't run on that search's states.", "correlated_methods": "CCSD(T) is unrestricted MP2 in the triple-zeta basis, plus the difference between CCSD(T) and MP2 in the double-zeta one, without its highest empty orbitals. For the pair it's the lowest over the configurations that are lowest in r²SCAN, ωB97M-V or MP2. A run with an amplitude over 0.6 has broken down, and isn't counted, for the pair or for an atom. CCSD(T) also needs the same Hartree–Fock determinant in both bases. So under 100 eV it isn't given where a jump in the difference between their MP2 correlation energies suggests otherwise, as at about 0.2% of points. MP2 and CCSD(T) correlate the outer 33 of the 79 electrons, and are given only at distances where a gap still lies between those and the rest. In MP2 tests of four heavy pairs that freeze shallow shells, that raised the repulsion by up to 4% at 20 to 110 eV, and by up to 16% at a few eV.", "formulas": "ZBL, Kr–C and Molière aren't calculations of this pair. They're the general screened Coulomb formulas that simulators of sputtering and implantation use, with the last two on Firsov's screening length, as in SDTrimSP's manual (Mutzke et al., report IPP 2019-02).", "numerical_checks": "A sample of 89 pairs was searched again, about twice as widely. Atoms with open d shells are the hardest to search, and there is one such atom in 39 of those pairs, and two in 14. Of the sample's 1845 distances, the second search was over 0.05 eV lower at 5 (at worst by 0.08 eV, for Mg–La at 2.2 Å, or 4% of its energy of 2.11 eV), and the first at 4 (at worst by 0.12 eV, for Br–Zr at 2 Å, or 7.1% of its energy of -1.67 eV). At 24 test geometries of 12 pairs, a much finer grid, exact integrals on the same density, and dropping fewer nearly dependent functions each moved r²SCAN's repulsion by at most 0.004 eV, and at most 0.7%.", "lab_check": "This sort of pair hasn't been checked against measurements, which we have only for pairs of noble gases. Pairs of noble gases missed our check against 26 curves of 14 pairs, which were fitted to the scattering of fast beams between 1954 and 1974, and mostly come from one review (Leonas, Sov. Phys. Usp. 15, 266 (1973)). At the middles of those curves, from 0.4 to 78 eV, r²SCAN's closest approach is off by a mean 5.4% (the mark was 5%, the signed mean is +3.7% and the worst 13%), CCSD(T)'s by 5.4% and the ZBL formula's by 9.7%. In its changes between pairs, of a mean 0.61 Å, r²SCAN is off by 21% (the mark was a third), with the right sign in 219 of the 222 over 0.1 Å.", "free_atoms_in_r²SCAN": {"Mn": {"spin": 5, "highest_filled_level_eV": -4.55}, "Xe": {"spin": 0, "highest_filled_level_eV": -8.59}}, "energies_eV": [{"distance_Å": 0.3, "r²SCAN": 8416.5, "LDA": 8393.5, "PBE0": 8411.9, "ωB97M-V": 8417.0, "Hartree–Fock": 8430.9, "ZBL": 8610.7, "Kr–C": 8287.0, "Molière": 8714.3}, {"distance_Å": 0.35, "r²SCAN": 5694.6, "LDA": 5673.6, "PBE0": 5690.8, "ωB97M-V": 5695.3, "Hartree–Fock": 5709.8, "ZBL": 5792.4, "Kr–C": 5577.9, "Molière": 6124.7}, {"distance_Å": 0.4, "r²SCAN": 4002.7, "LDA": 3984.3, "PBE0": 3999.6, "ωB97M-V": 4003.9, "Hartree–Fock": 4017.6, "ZBL": 4031.5, "Kr–C": 3874.9, "Molière": 4441.4}, {"distance_Å": 0.45, "r²SCAN": 2883.8, "LDA": 2868.4, "PBE0": 2881.8, "ωB97M-V": 2885.4, "Hartree–Fock": 2899.1, "MP2": 2890.4, "CCSD(T)": 2892.1, "ZBL": 2883.5, "Kr–C": 2761.3, "Molière": 3293.5}, {"distance_Å": 0.5, "r²SCAN": 2078.4, "LDA": 2065.7, "PBE0": 2076.7, "ωB97M-V": 2080.0, "Hartree–Fock": 2091.3, "MP2": 2083.7, "CCSD(T)": 2085.2, "ZBL": 2108.9, "Kr–C": 2009.8, "Molière": 2482.8}, {"distance_Å": 0.6, "r²SCAN": 1121.7, "LDA": 1112.7, "PBE0": 1121.3, "ωB97M-V": 1123.8, "Hartree–Fock": 1133.5, "MP2": 1125.9, "CCSD(T)": 1127.6, "ZBL": 1188.4, "Kr–C": 1120.2, "Molière": 1460.9}, {"distance_Å": 0.7, "r²SCAN": 657.1, "LDA": 650.0, "PBE0": 657.4, "ωB97M-V": 659.5, "Hartree–Fock": 669.4, "MP2": 660.4, "CCSD(T)": 662.6, "ZBL": 705.7, "Kr–C": 658.1, "Molière": 887.5}, {"distance_Å": 0.8, "r²SCAN": 411.0, "LDA": 405.0, "PBE0": 411.6, "ωB97M-V": 413.3, "Hartree–Fock": 423.5, "MP2": 413.0, "CCSD(T)": 415.8, "ZBL": 435.7, "Kr–C": 402.0, "Molière": 551.2}, {"distance_Å": 0.9, "r²SCAN": 265.1, "LDA": 259.8, "PBE0": 265.9, "ωB97M-V": 267.2, "Hartree–Fock": 277.5, "MP2": 266.4, "CCSD(T)": 269.2, "ZBL": 277.3, "Kr–C": 252.7, "Molière": 347.9}, {"distance_Å": 1.0, "r²SCAN": 171.1, "LDA": 166.3, "PBE0": 171.7, "ωB97M-V": 172.6, "Hartree–Fock": 182.2, "MP2": 171.3, "CCSD(T)": 174.0, "ZBL": 180.9, "Kr–C": 162.4, "Molière": 222.4}, {"distance_Å": 1.1, "r²SCAN": 111.6, "LDA": 107.4, "PBE0": 112.3, "ωB97M-V": 113.1, "Hartree–Fock": 121.5, "MP2": 111.6, "CCSD(T)": 113.9, "ZBL": 120.6, "Kr–C": 106.1, "Molière": 143.6}, {"distance_Å": 1.2, "r²SCAN": 75.39, "LDA": 71.92, "PBE0": 76.07, "ωB97M-V": 76.8, "Hartree–Fock": 83.25, "MP2": 75.69, "CCSD(T)": 77.39, "ZBL": 81.96, "Kr–C": 70.19, "Molière": 93.48}, {"distance_Å": 1.3, "r²SCAN": 51.0, "LDA": 48.11, "PBE0": 51.59, "ωB97M-V": 52.25, "Hartree–Fock": 58.41, "MP2": 51.13, "CCSD(T)": 52.67, "ZBL": 56.67, "Kr–C": 46.9, "Molière": 61.29}, {"distance_Å": 1.4, "r²SCAN": 34.72, "LDA": 32.16, "PBE0": 35.29, "ωB97M-V": 35.84, "Hartree–Fock": 41.58, "MP2": 34.65, "CCSD(T)": 36.2, "ZBL": 39.81, "Kr–C": 31.59, "Molière": 40.42}, {"distance_Å": 1.5, "r²SCAN": 23.96, "LDA": 21.62, "PBE0": 24.43, "ωB97M-V": 24.84, "Hartree–Fock": 29.58, "MP2": 23.63, "CCSD(T)": 25.21, "ZBL": 28.37, "Kr–C": 21.42, "Molière": 26.8}, {"distance_Å": 1.6, "r²SCAN": 16.76, "LDA": 14.52, "PBE0": 17.12, "ωB97M-V": 17.45, "Hartree–Fock": 21.42, "MP2": 16.41, "CCSD(T)": 17.99, "ZBL": 20.49, "Kr–C": 14.6, "Molière": 17.84}, {"distance_Å": 1.8, "r²SCAN": 8.418, "LDA": 6.685, "PBE0": 8.689, "ωB97M-V": 9.04, "Hartree–Fock": 11.83, "MP2": 8.511, "CCSD(T)": 9.177, "ZBL": 11.07, "Kr–C": 6.87, "Molière": 8.002}, {"distance_Å": 2.0, "r²SCAN": 4.205, "LDA": 3.16, "PBE0": 4.485, "ωB97M-V": 4.741, "Hartree–Fock": 6.785, "MP2": 4.891, "CCSD(T)": 4.924, "ZBL": 6.224, "Kr–C": 3.277, "Molière": 3.633}, {"distance_Å": 2.2, "r²SCAN": 2.234, "LDA": 1.429, "PBE0": 2.506, "ωB97M-V": 2.687, "Hartree–Fock": 4.016, "MP2": 2.845, "CCSD(T)": 2.805, "ZBL": 3.609, "Kr–C": 1.58, "Molière": 1.666}, {"distance_Å": 2.4, "r²SCAN": 1.284, "LDA": 0.668, "PBE0": 1.516, "ωB97M-V": 1.64, "Hartree–Fock": 2.5, "MP2": 1.694, "CCSD(T)": 1.688, "ZBL": 2.144, "Kr–C": 0.768, "Molière": 0.771}, {"distance_Å": 2.6, "r²SCAN": 0.787, "LDA": 0.319, "PBE0": 0.956, "ωB97M-V": 1.039, "Hartree–Fock": 1.629, "MP2": 1.031, "CCSD(T)": 1.052, "ZBL": 1.297, "Kr–C": 0.376, "Molière": 0.359}, {"distance_Å": 2.8, "r²SCAN": 0.5, "LDA": 0.142, "PBE0": 0.604, "ωB97M-V": 0.656, "Hartree–Fock": 1.094, "MP2": 0.63, "CCSD(T)": 0.664, "ZBL": 0.796, "Kr–C": 0.185, "Molière": 0.168}, {"distance_Å": 3.0, "r²SCAN": 0.321, "LDA": 0.042, "PBE0": 0.375, "ωB97M-V": 0.402, "Hartree–Fock": 0.747, "MP2": 0.376, "CCSD(T)": 0.415, "ZBL": 0.494, "Kr–C": 0.092, "Molière": 0.079}, {"distance_Å": 3.25, "r²SCAN": 0.183, "LDA": -0.026, "PBE0": 0.198, "ωB97M-V": 0.201, "Hartree–Fock": 0.465, "MP2": 0.185, "CCSD(T)": 0.221, "ZBL": 0.275, "Kr–C": 0.038, "Molière": 0.031}, {"distance_Å": 3.5, "r²SCAN": 0.099, "LDA": -0.058, "PBE0": 0.097, "ωB97M-V": 0.087, "Hartree–Fock": 0.288, "MP2": 0.077, "CCSD(T)": 0.108, "ZBL": 0.155, "Kr–C": 0.016, "Molière": 0.012}, {"distance_Å": 3.75, "r²SCAN": 0.048, "LDA": -0.067, "PBE0": 0.042, "ωB97M-V": 0.026, "Hartree–Fock": 0.177, "MP2": 0.02, "CCSD(T)": 0.045, "ZBL": 0.088, "Kr–C": 0.007, "Molière": 0.005}], "closest_approach": {"about": "The turning point of a head-on collision with that energy in the centre-of-mass frame, by interpolating each method's energies.", "values": [{"energy_eV": 1, "distance_Å": {"r²SCAN": 2.5, "LDA": 2.293, "PBE0": 2.58, "ωB97M-V": 2.617, "Hartree–Fock": 2.847, "MP2": 2.613, "CCSD(T)": 2.622, "ZBL": 2.706, "Kr–C": 2.327, "Molière": 2.332}, "formulas'_errors_in_%_of_r²SCAN's_distance": {"ZBL": 8.2, "Kr–C": -6.9, "Molière": -6.7}, "of_the_methods_but_Hartree–Fock": {"spread_in_%_of_r²SCAN's_distance": 13.2, "against_ZBL": "all stop the atoms closer together"}}, {"energy_eV": 3, "distance_Å": {"r²SCAN": 2.104, "LDA": 2.014, "PBE0": 2.135, "ωB97M-V": 2.159, "Hartree–Fock": 2.321, "MP2": 2.18, "CCSD(T)": 2.175, "ZBL": 2.27, "Kr–C": 2.024, "Molière": 2.049}, "formulas'_errors_in_%_of_r²SCAN's_distance": {"ZBL": 7.9, "Kr–C": -3.8, "Molière": -2.6}, "of_the_methods_but_Hartree–Fock": {"spread_in_%_of_r²SCAN's_distance": 7.9, "against_ZBL": "all stop the atoms closer together"}}, {"energy_eV": 10, "distance_Å": {"r²SCAN": 1.75, "LDA": 1.695, "PBE0": 1.758, "ωB97M-V": 1.769, "Hartree–Fock": 1.859, "MP2": 1.748, "CCSD(T)": 1.774, "ZBL": 1.835, "Kr–C": 1.7, "Molière": 1.744}, "formulas'_errors_in_%_of_r²SCAN's_distance": {"ZBL": 4.8, "Kr–C": -2.9, "Molière": -0.3}, "of_the_methods_but_Hartree–Fock": {"spread_in_%_of_r²SCAN's_distance": 4.5, "against_ZBL": "all stop the atoms closer together"}}, {"energy_eV": 30, "distance_Å": {"r²SCAN": 1.439, "LDA": 1.417, "PBE0": 1.444, "ωB97M-V": 1.448, "Hartree–Fock": 1.496, "MP2": 1.437, "CCSD(T)": 1.451, "ZBL": 1.483, "Kr–C": 1.413, "Molière": 1.472}, "formulas'_errors_in_%_of_r²SCAN's_distance": {"ZBL": 3.1, "Kr–C": -1.8, "Molière": 2.3}, "of_the_methods_but_Hartree–Fock": {"spread_in_%_of_r²SCAN's_distance": 2.4, "against_ZBL": "all stop the atoms closer together"}}, {"energy_eV": 100, "distance_Å": {"r²SCAN": 1.127, "LDA": 1.117, "PBE0": 1.129, "ωB97M-V": 1.131, "Hartree–Fock": 1.151, "MP2": 1.128, "CCSD(T)": 1.133, "ZBL": 1.148, "Kr–C": 1.114, "Molière": 1.184}, "formulas'_errors_in_%_of_r²SCAN's_distance": {"ZBL": 1.8, "Kr–C": -1.2, "Molière": 5.0}, "of_the_methods_but_Hartree–Fock": {"spread_in_%_of_r²SCAN's_distance": 1.4, "against_ZBL": "all stop the atoms closer together"}}, {"energy_eV": 300, "distance_Å": {"r²SCAN": 0.872, "LDA": 0.867, "PBE0": 0.872, "ωB97M-V": 0.873, "Hartree–Fock": 0.881, "MP2": 0.873, "CCSD(T)": 0.875, "ZBL": 0.882, "Kr–C": 0.862, "Molière": 0.933}, "formulas'_errors_in_%_of_r²SCAN's_distance": {"ZBL": 1.2, "Kr–C": -1.1, "Molière": 7.0}, "of_the_methods_but_Hartree–Fock": {"spread_in_%_of_r²SCAN's_distance": 0.9, "against_ZBL": "all stop the atoms closer together"}}, {"energy_eV": 1000, "distance_Å": {"r²SCAN": 0.62, "LDA": 0.619, "PBE0": 0.62, "ωB97M-V": 0.621, "Hartree–Fock": 0.623, "MP2": 0.621, "CCSD(T)": 0.621, "ZBL": 0.632, "Kr–C": 0.621, "Molière": 0.676}, "formulas'_errors_in_%_of_r²SCAN's_distance": {"ZBL": 1.9, "Kr–C": 0.0, "Molière": 8.9}, "of_the_methods_but_Hartree–Fock": {"spread_in_%_of_r²SCAN's_distance": 0.4, "against_ZBL": "all stop the atoms closer together"}}, {"energy_eV": 3000, "distance_Å": {"r²SCAN": 0.4439, "LDA": 0.4431, "PBE0": 0.4438, "ωB97M-V": 0.444, "Hartree–Fock": 0.4447, "ZBL": 0.4439, "Kr–C": 0.4375, "Molière": 0.4662}, "formulas'_errors_in_%_of_r²SCAN's_distance": {"ZBL": 0.0, "Kr–C": -1.5, "Molière": 5.0}, "of_the_methods_but_Hartree–Fock": {"spread_in_%_of_r²SCAN's_distance": 0.2, "against_ZBL": "they disagree on the sign"}}]}, "momentum_transfer_cross_section": {"about": "The classical scattering integral of 1 − cos θ over the impact area, at that energy in the centre-of-mass frame, by our own quadrature. A calculated curve counts only where it's positive, so the pair's attraction is left out. The nuclear stopping is the energy that the moving atom loses to one at rest, integrated over the impact area, and so is that area times half its loss in a head-on collision. It's for the elements' mean masses, and leaves out electronic stopping.", "values": [{"energy_eV": 100, "area_Å²": {"r²SCAN": 4.64, "LDA": 4.56, "PBE0": 4.66, "ωB97M-V": 4.68, "Hartree–Fock": 4.88, "MP2": 4.64, "CCSD(T)": 4.69, "ZBL": 4.83, "Kr–C": 4.52, "Molière": 5.03}, "formulas'_errors_in_%_of_r²SCAN's_area": {"ZBL": 4.0, "Kr–C": -2.8, "Molière": 8.3}, "nuclear_stopping": {"Mn on Xe": {"energy_in_the_laboratory_eV": 142, "eV_Å²": {"r²SCAN": 274.0, "ZBL": 285.0}}, "Xe on Mn": {"energy_in_the_laboratory_eV": 339, "eV_Å²": {"r²SCAN": 655.0, "ZBL": 681.0}}}}, {"energy_eV": 300, "area_Å²": {"r²SCAN": 2.85, "LDA": 2.82, "PBE0": 2.86, "ωB97M-V": 2.86, "Hartree–Fock": 2.93, "MP2": 2.86, "CCSD(T)": 2.87, "ZBL": 2.92, "Kr–C": 2.79, "Molière": 3.22}, "formulas'_errors_in_%_of_r²SCAN's_area": {"ZBL": 2.5, "Kr–C": -2.2, "Molière": 13.0}, "nuclear_stopping": {"Mn on Xe": {"energy_in_the_laboratory_eV": 426, "eV_Å²": {"r²SCAN": 505.0, "ZBL": 518.0}}, "Xe on Mn": {"energy_in_the_laboratory_eV": 1017, "eV_Å²": {"r²SCAN": 1210.0, "ZBL": 1240.0}}}}, {"energy_eV": 1000, "area_Å²": {"r²SCAN": 1.51, "LDA": 1.5, "PBE0": 1.51, "ωB97M-V": 1.51, "Hartree–Fock": 1.52, "MP2": 1.51, "CCSD(T)": 1.51, "ZBL": 1.56, "Kr–C": 1.5, "Molière": 1.78}, "formulas'_errors_in_%_of_r²SCAN's_area": {"ZBL": 3.6, "Kr–C": -0.3, "Molière": 18.2}, "nuclear_stopping": {"Mn on Xe": {"energy_in_the_laboratory_eV": 1418, "eV_Å²": {"r²SCAN": 889.0, "ZBL": 921.0}}, "Xe on Mn": {"energy_in_the_laboratory_eV": 3390, "eV_Å²": {"r²SCAN": 2120.0, "ZBL": 2200.0}}}}, {"energy_eV": 3000, "area_Å²": {"r²SCAN": 0.791, "LDA": 0.788, "PBE0": 0.79, "ωB97M-V": 0.791, "Hartree–Fock": 0.793, "ZBL": 0.804, "Kr–C": 0.779, "Molière": 0.909}, "formulas'_errors_in_%_of_r²SCAN's_area": {"ZBL": 1.7, "Kr–C": -1.5, "Molière": 15.0}, "nuclear_stopping": {"Mn on Xe": {"energy_in_the_laboratory_eV": 4255, "eV_Å²": {"r²SCAN": 1400.0, "ZBL": 1420.0}}, "Xe on Mn": {"energy_in_the_laboratory_eV": 10170, "eV_Å²": {"r²SCAN": 3340.0, "ZBL": 3400.0}}}}]}, "electronic_states": {"about": "In r²SCAN. The screening is the energy as a share of the bare nuclei's repulsion. The spin is the excess of electrons with one spin over those with the other, or 2S. Where S² is well over S(S + 1), the determinant mixes several spin states, and its spin needn't be the true ground state's. Other methods' spins are given where their lowest configuration's differs. A dipole is positive if the second atom's end is. The next configuration's energy is over the lowest's, and is given only where one that was run lies within 1 eV. It has to differ in its numbers of σ, π, δ or φ electrons, or of doubly filled orbitals.", "values": [{"distance_Å": 0.3, "screening": 0.13, "electrons": "31 σ, 32 π, 12 δ, 4 φ", "spin": 1, "S²": 0.76, "highest_filled_level_eV": -3.57, "dipole_D": 0.62, "starts_tried": 10}, {"distance_Å": 0.35, "screening": 0.103, "electrons": "31 σ, 32 π, 12 δ, 4 φ", "spin": 1, "S²": 0.76, "highest_filled_level_eV": -5.14, "dipole_D": 0.51, "starts_tried": 28}, {"distance_Å": 0.4, "screening": 0.0824, "electrons": "31 σ, 36 π, 12 δ", "spin": 1, "S²": 0.76, "highest_filled_level_eV": -5.9, "dipole_D": 1.15, "starts_tried": 16}, {"distance_Å": 0.45, "screening": 0.0668, "electrons": "31 σ, 36 π, 12 δ", "spin": 1, "S²": 0.76, "highest_filled_level_eV": -6.4, "dipole_D": -2.15, "starts_tried": 8}, {"distance_Å": 0.5, "screening": 0.0535, "electrons": "31 σ, 36 π, 12 δ", "spin": 1, "S²": 0.76, "highest_filled_level_eV": -5.22, "dipole_D": -2.35, "next_configuration_eV": 0.49, "starts_tried": 6}, {"distance_Å": 0.6, "screening": 0.0346, "electrons": "31 σ, 36 π, 12 δ", "spin": 1, "S²": 0.75, "highest_filled_level_eV": -5.12, "dipole_D": -3.07, "next_configuration_eV": 0.64, "starts_tried": 6}, {"distance_Å": 0.7, "screening": 0.0237, "electrons": "31 σ, 36 π, 12 δ", "spin": 1, "S²": 0.75, "highest_filled_level_eV": -5.11, "dipole_D": -1.5, "starts_tried": 6}, {"distance_Å": 0.8, "screening": 0.0169, "electrons": "31 σ, 36 π, 12 δ", "spin": 1, "S²": 0.76, "highest_filled_level_eV": -4.46, "dipole_D": 0.47, "starts_tried": 6}, {"distance_Å": 0.9, "screening": 0.0123, "electrons": "31 σ, 36 π, 12 δ", "spin": 1, "S²": 0.76, "highest_filled_level_eV": -4.64, "dipole_D": 0.61, "starts_tried": 7}, {"distance_Å": 1.0, "screening": 0.0088, "electrons": "31 σ, 36 π, 12 δ", "spin": 1, "S²": 0.75, "highest_filled_level_eV": -5.32, "dipole_D": 0.66, "next_configuration_eV": 0.07, "starts_tried": 14}, {"distance_Å": 1.1, "screening": 0.00632, "electrons": "32 σ, 35 π, 12 δ", "spin": 1, "S²": 0.78, "highest_filled_level_eV": -4.57, "dipole_D": 0.69, "next_configuration_eV": 0.32, "starts_tried": 21}, {"distance_Å": 1.2, "screening": 0.00465, "electrons": "33 σ, 35 π, 11 δ", "spin": 3, "S²": 3.76, "highest_filled_level_eV": -4.56, "dipole_D": 0.05, "next_configuration_eV": 0.23, "starts_tried": 24}, {"distance_Å": 1.3, "screening": 0.00341, "electrons": "34 σ, 34 π, 11 δ", "spin": 3, "S²": 3.76, "highest_filled_level_eV": -4.34, "dipole_D": -0.83, "next_configuration_eV": 0.49, "starts_tried": 18}, {"distance_Å": 1.4, "screening": 0.0025, "electrons": "34 σ, 34 π, 11 δ", "spin": 3, "S²": 3.76, "highest_filled_level_eV": -3.54, "dipole_D": -1.04, "spin_in_other_methods": {"Hartree–Fock": 5}, "next_configuration_eV": 0.36, "starts_tried": 25}, {"distance_Å": 1.5, "screening": 0.00185, "electrons": "34 σ, 34 π, 11 δ", "spin": 3, "S²": 3.76, "highest_filled_level_eV": -3.03, "dipole_D": -1.01, "spin_in_other_methods": {"Hartree–Fock": 5}, "next_configuration_eV": 0.19, "starts_tried": 26}, {"distance_Å": 1.6, "screening": 0.00138, "electrons": "34 σ, 34 π, 11 δ", "spin": 3, "S²": 3.77, "highest_filled_level_eV": -2.69, "dipole_D": -0.85, "spin_in_other_methods": {"Hartree–Fock": 5}, "next_configuration_eV": 0.07, "starts_tried": 22}, {"distance_Å": 1.8, "screening": 0.000779, "electrons": "35 σ, 34 π, 10 δ", "spin": 5, "S²": 8.77, "highest_filled_level_eV": -3.24, "dipole_D": 3.86, "spin_in_other_methods": {"LDA": 3}, "next_configuration_eV": 0.19, "starts_tried": 19}, {"distance_Å": 2.0, "screening": 0.000433, "electrons": "35 σ, 34 π, 10 δ", "spin": 5, "S²": 8.79, "highest_filled_level_eV": -3.54, "dipole_D": 3.89, "next_configuration_eV": 0.59, "starts_tried": 16}, {"distance_Å": 2.2, "screening": 0.000253, "electrons": "35 σ, 34 π, 10 δ", "spin": 5, "S²": 8.8, "highest_filled_level_eV": -3.61, "dipole_D": 3.9, "next_configuration_eV": 0.56, "starts_tried": 16}, {"distance_Å": 2.4, "screening": 0.000159, "electrons": "35 σ, 34 π, 10 δ", "spin": 5, "S²": 8.8, "highest_filled_level_eV": -3.5, "dipole_D": 3.79, "next_configuration_eV": 0.62, "starts_tried": 16}, {"distance_Å": 2.6, "screening": 0.000105, "electrons": "35 σ, 34 π, 10 δ", "spin": 5, "S²": 8.8, "highest_filled_level_eV": -3.57, "dipole_D": 3.47, "next_configuration_eV": 0.76, "starts_tried": 21}, {"distance_Å": 2.8, "screening": 7.2e-05, "electrons": "35 σ, 34 π, 10 δ", "spin": 5, "S²": 8.79, "highest_filled_level_eV": -3.72, "dipole_D": 2.99, "next_configuration_eV": 0.91, "starts_tried": 22}, {"distance_Å": 3.0, "screening": 4.95e-05, "electrons": "35 σ, 34 π, 10 δ", "spin": 5, "S²": 8.79, "highest_filled_level_eV": -3.89, "dipole_D": 2.45, "starts_tried": 20}, {"distance_Å": 3.25, "screening": 3.05e-05, "electrons": "35 σ, 34 π, 10 δ", "spin": 5, "S²": 8.78, "highest_filled_level_eV": -4.09, "dipole_D": 1.78, "starts_tried": 20}, {"distance_Å": 3.5, "screening": 1.79e-05, "electrons": "35 σ, 34 π, 10 δ", "spin": 5, "S²": 8.78, "highest_filled_level_eV": -4.26, "dipole_D": 1.21, "starts_tried": 20}, {"distance_Å": 3.75, "screening": 9.32e-06, "electrons": "35 σ, 34 π, 10 δ", "spin": 5, "S²": 8.78, "highest_filled_level_eV": -4.38, "dipole_D": 0.75, "starts_tried": 20}]}, "convergence_with_the_basis": [{"distance_Å": 0.45, "r²SCAN_eV": {"double_zeta": 2935.2, "triple_zeta": 2883.8, "quadruple_zeta": 2874.7}, "triple_over_quadruple_in_%": 0.3}, {"distance_Å": 0.9, "r²SCAN_eV": {"double_zeta": 270.3, "triple_zeta": 265.1, "quadruple_zeta": 264.3}, "triple_over_quadruple_in_%": 0.3}, {"distance_Å": 1.4, "r²SCAN_eV": {"double_zeta": 35.32, "triple_zeta": 34.72, "quadruple_zeta": 34.55}, "triple_over_quadruple_in_%": 0.5}, {"distance_Å": 2.2, "r²SCAN_eV": {"double_zeta": 2.273, "triple_zeta": 2.234, "quadruple_zeta": 2.217}, "triple_over_quadruple_in_%": 0.8}], "against_VASP": {"about": "How close VASP's PAW files can come. These are other runs than those above: r²SCAN without spin and with Fermi smearing of 0.3 eV, for the pair and its atoms, so that both codes treat spin and occupations alike. The values are free energies. VASP had its PBE-made files, a cubic box of 11 Å and the stated cutoff. Its error is against PySCF with all electrons, and includes those of its frozen cores, its overlapping spheres, its cutoff and its box, and that of PySCF's basis. The box's reached 3.5% in tests with Cs, at 3 eV. VASP's error is given as a percentage only where the all-electron repulsion is over 3 eV. A null is a run that didn't converge or finish, as VASP's may not where its spheres overlap far.", "values": [{"distance_Å": 1.0, "all_electrons_eV": 166.0, "VASP_eV": {"Mn and Xe at 400 eV": 170.4, "Mn_pv and Xe at 400 eV": 259.1, "Mn_sv_GW and Xe_sv_GW at 900 eV": 185.2}, "error_in_%": {"Mn and Xe at 400 eV": 2.6, "Mn_pv and Xe at 400 eV": 56.1, "Mn_sv_GW and Xe_sv_GW at 900 eV": 11.5}}, {"distance_Å": 1.1, "all_electrons_eV": 106.6, "VASP_eV": {"Mn and Xe at 400 eV": 118.3, "Mn_pv and Xe at 400 eV": 168.6, "Mn_sv_GW and Xe_sv_GW at 900 eV": 116.3}, "error_in_%": {"Mn and Xe at 400 eV": 11.0, "Mn_pv and Xe at 400 eV": 58.2, "Mn_sv_GW and Xe_sv_GW at 900 eV": 9.1}}, {"distance_Å": 1.2, "all_electrons_eV": 70.93, "VASP_eV": {"Mn and Xe at 400 eV": 81.06, "Mn_pv and Xe at 400 eV": 108.1, "Mn_sv_GW and Xe_sv_GW at 900 eV": 76.06}, "error_in_%": {"Mn and Xe at 400 eV": 14.3, "Mn_pv and Xe at 400 eV": 52.4, "Mn_sv_GW and Xe_sv_GW at 900 eV": 7.2}}, {"distance_Å": 1.3, "all_electrons_eV": 47.08, "VASP_eV": {"Mn and Xe at 400 eV": 55.15, "Mn_pv and Xe at 400 eV": 68.81, "Mn_sv_GW and Xe_sv_GW at 900 eV": 49.54}, "error_in_%": {"Mn and Xe at 400 eV": 17.1, "Mn_pv and Xe at 400 eV": 46.2, "Mn_sv_GW and Xe_sv_GW at 900 eV": 5.2}}, {"distance_Å": 1.4, "all_electrons_eV": 30.9, "VASP_eV": {"Mn and Xe at 400 eV": 37.07, "Mn_pv and Xe at 400 eV": 43.47, "Mn_sv_GW and Xe_sv_GW at 900 eV": 31.94}, "error_in_%": {"Mn and Xe at 400 eV": 20.0, "Mn_pv and Xe at 400 eV": 40.7, "Mn_sv_GW and Xe_sv_GW at 900 eV": 3.4}}, {"distance_Å": 1.5, "all_electrons_eV": 20.21, "VASP_eV": {"Mn and Xe at 400 eV": 24.5, "Mn_pv and Xe at 400 eV": 27.2, "Mn_sv_GW and Xe_sv_GW at 900 eV": 20.53}, "error_in_%": {"Mn and Xe at 400 eV": 21.2, "Mn_pv and Xe at 400 eV": 34.6, "Mn_sv_GW and Xe_sv_GW at 900 eV": 1.6}}, {"distance_Å": 1.6, "all_electrons_eV": 13.09, "VASP_eV": {"Mn and Xe at 400 eV": 15.93, "Mn_pv and Xe at 400 eV": 16.93, "Mn_sv_GW and Xe_sv_GW at 900 eV": 13.15}, "error_in_%": {"Mn and Xe at 400 eV": 21.7, "Mn_pv and Xe at 400 eV": 29.4, "Mn_sv_GW and Xe_sv_GW at 900 eV": 0.5}}, {"distance_Å": 1.8, "all_electrons_eV": 5.194, "VASP_eV": {"Mn and Xe at 400 eV": 6.415, "Mn_pv and Xe at 400 eV": 6.514, "Mn_sv_GW and Xe_sv_GW at 900 eV": 5.167}, "error_in_%": {"Mn and Xe at 400 eV": 23.5, "Mn_pv and Xe at 400 eV": 25.4, "Mn_sv_GW and Xe_sv_GW at 900 eV": -0.5}}, {"distance_Å": 2.0, "all_electrons_eV": 1.801, "VASP_eV": {"Mn and Xe at 400 eV": 2.328, "Mn_pv and Xe at 400 eV": 2.342, "Mn_sv_GW and Xe_sv_GW at 900 eV": 1.781}}, {"distance_Å": 2.2, "all_electrons_eV": 0.459, "VASP_eV": {"Mn and Xe at 400 eV": 0.685, "Mn_pv and Xe at 400 eV": 0.7, "Mn_sv_GW and Xe_sv_GW at 900 eV": 0.444}}]}, "run_times": ["a free atom's levels in PySCF, in r²SCAN and then Hartree–Fock, to choose its frozen core, 2 runs (1 atoms): 4 to 7 s each on 16 vCPUs (AMD EPYC).", "all-electron runs of a free atom in PySCF: a search of its configurations in r²SCAN, and then LDA, PBE0, ωB97M-V, Hartree–Fock, MP2 and CCSD(T), 2 runs (1 atoms): 33 to 37 s each on 16 vCPUs (AMD EPYC).", "all-electron runs of the pair at each distance in PySCF: a search of its configurations in r²SCAN, and then LDA, PBE0, ωB97M-V, Hartree–Fock, MP2 and CCSD(T) (2 atoms): 4,819 s on 32 vCPUs (Intel Xeon).", "a search of the pair's configurations, in all-electron Hartree–Fock in PySCF (2 atoms): 2,879 s on 16 vCPUs (Intel Xeon).", "all-electron runs of a free atom in PySCF, from each high-spin filling of its s and d orbitals: r²SCAN, LDA, PBE0, ωB97M-V, Hartree–Fock, MP2 and CCSD(T) (1 atoms): 79 s on 16 vCPUs (Intel Xeon).", "all-electron r²SCAN single points without spin in PySCF, of the pair and its atoms (2 atoms): 208 s on 16 vCPUs (AMD EPYC)."]}